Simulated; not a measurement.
{"formula": "Mn3Cr2O8", "space_group": "C2/m", "property": "refractive index and optical absorption", "method": {"name": "r²SCAN+U by independent particles, moved to HSE06's gap, without excitons, local fields, phonons or spin–orbit coupling", "program": "dft", "known_error": "We have no test on magnets, and in our tests on 54 other crystals with direct gaps over 1.2 eV, it missed the refractive index measured below the gap by 3% on average."}, "notes": ["In a magnet one shift for all transitions is crude, and those within an ion's own shell, which colour many such crystals, are missing. Its magnetic order, with its orbitals, has less symmetry than the given structure, and so adds to any difference between polarisations. Domains, or warmth, would average that part out.", "The onsets share the error of HSE06's gap. In our tests on 44 magnetic insulators of 3d metals, HSE06 missed the measured gap, mostly an edge of absorption, by 0.7 eV on average, and was usually too wide.", "The remaining notes are on the crystal's structure and ground state.", "In our tests on oxides, the gap in r²SCAN with a U missed measured ones by 0.5 eV on average, and was about as often too wide as too narrow.", "r²SCAN+U can choose the wrong magnetic order, or give one to a crystal that really has none."], "caution": "The crystal's structure or ground state is in some doubt; see the notes after the results.", "structure": {"cell": {"a": 9.319, "b": 5.73, "c": 5.111, "beta": 85.35}, "sites": [["Mn", "2a", 0, 0, 0], ["Mn", "4h", 0, 0.256, 0.5], ["Cr", "4i", 0.2772, 0, 0.9873], ["O", "4i", 0.1025, 0, 0.3048], ["O", "4i", 0.3957, 0, 0.6685], ["O", "8j", 0.1351, 0.2254, 0.857]], "relaxed_in": "r²SCAN+U (U = 1.7 eV on Mn and 1 eV on Cr)", "starting_structure": "a calculated one from the Open Quantum Materials Database"}, "values": {"refractive_index_at_long_wavelengths": 2.33, "electronic_permittivity": 5.44, "refractive_index_at_589_nm": 2.47, "refractive_index_at_589_nm_by_polarisation": {"at 20° from c": 2.26, "at 25° from a": 2.51, "nearly perpendicular to the ac plane": 2.62}, "birefringence_at_long_wavelengths": 0.285, "birefringence_at_589_nm": 0.354, "abbe_number": 11, "onset_of_direct_absorption_at_1_per_μm_eV": 3.0, "onset_above_band_gap_eV": 0.12, "onset_of_direct_absorption_at_10_per_μm_eV": 3.35, "direct_absorption_at_589_nm_per_μm": 0, "efficiency_of_an_ideal_solar_cell_0.5_μm_thick_by_direct_absorption_percent": 4.4}, "ground_state": {"method": "r²SCAN+U", "program": "dft", "energy_above_hull_meV_per_atom": 56, "magnetic_order": "antiferromagnetic"}, "notes_on_the_results": {"notes": ["Every transition is moved up by 1.43 eV, which makes the least direct gap 2.97 eV, as in HSE06. The band gap in HSE06 is 2.88 eV, and without phonons nothing is absorbed between the two.", "The transition across r²SCAN+U's least direct gap is weak: its Kane energy 2|p|²/m is 0.02 eV, as a mean over polarisations. No transition at that point up to 3.0 eV higher has a mean Kane energy of 1 eV.", "Some polarisation reaches 1 per μm at 2.98 eV, and at 3.11 eV all of them do, a spread of 0.14 eV. The first polarisation lies at 40° from b and the last at 31° from c, 72° apart.", "Up to 10 eV, the mean ε₂, smoothed by 0.1 eV, has peaks of 4.6 at 3.7 eV and 7.3 at 6.4 eV.", "Sunlight (AM1.5G) offers 2.6 mA/cm² above the band gap of 2.88 eV, of which a film 500 nm thick on a mirror, with no reflection at its front, absorbs 1.9 by direct transitions. With only the radiative loss of a perfect absorber with that gap, a film's efficiency would be 4.4%.", "The remaining notes are on the crystal's structure and ground state.", "In its magnetic order, a distortion strains the crystal by up to 0.3% and shifts atoms by up to 0.02 Å, which is averaged out in the structure that is given."]}, "run_times": {"this_property": ["HSE06 single point with band energies (26 atoms, 36 k-points, bands at 8 k-points, spin-polarised): 67 s on 16 vCPUs (AMD EPYC).", "r²SCAN+U single point with independent-particle optics (26 atoms, 168 k-points, 236 bands, k·p interpolation between the k-points, spin-polarised): 3.2 min on 16 vCPUs (AMD EPYC).", "r²SCAN+U single point with independent-particle optics (26 atoms, 168 k-points, 1 k-point for the optics, 85 empty bands, spin-polarised): 2.1 min on 16 vCPUs (AMD EPYC).", "Together these used 1.7 vCPU-hours."]}}